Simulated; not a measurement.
{"formula": "Mg3IrZn8", "space_group": "R3m", "property": "Bader charges", "method": {"name": "r²SCAN, with Bader's analysis of the density", "program": "our DFT code", "known_error": "In our tests on over 100 crystals, our DFT code's and VASP's mean charges of an element differed by 0.01 e in the median, and by about 0.3 e at most, in perchlorates, where our DFT code's match a calculation with all the electrons."}, "notes": ["Sites are numbered by element in the order of the structure's list, and are given only where an element's atoms differ by 0.05 e or more.", "A Bader charge is not an oxidation state: in a salt it's usually smaller, and in an alloy it also counts how the atoms share the space.", "Our own script averages the atoms' charges, and gives any maximum of the density on a bond between two like atoms of a non-metal or metalloid to those atoms.", "Electrons between the atoms, as in an electride, count as an atom's unless the density has a maximum there.", "The values leave out spin–orbit coupling."], "structure": {"cell": {"a": 5.017, "c": 24.67}, "sites": [["Mg", "3a", 0, 0, 0], ["Mg", "3a", 0, 0, 0.1295], ["Mg", "3a", 0, 0, 0.513], ["Ir", "3a", 0, 0, 0.63], ["Zn", "3a", 0, 0, 0.3169], ["Zn", "3a", 0, 0, 0.8165], ["Zn", "9b", 0.1664, 0.8336, 0.9027], ["Zn", "9b", 0.1689, 0.8311, 0.3978]], "relaxed_in": "r²SCAN", "starting_structure": "a calculated one from the Alexandria database"}, "values": {"mean_charges_e": {"Mg": 1.58, "Ir": -1.44, "Zn": -0.41}, "charges_of_unlike_sites_e": {"Mg1": 1.62, "Mg2": 1.55, "Mg3": 1.58, "Zn1": 0.0, "Zn2": -0.94, "Zn3": -0.33, "Zn4": -0.47}, "mean_basin_volumes_Å3": {"Mg": 6.1, "Ir": 25.5, "Zn": 16.9}}, "ground_state": {"method": "r²SCAN", "program": "our DFT code", "energy_above_hull_meV_per_atom": 58, "magnetic_order": "none"}, "run_times": {"this_property": ["Our DFT code, r²SCAN single point with Bader charges (12 atoms, 500 k-points): 57 s on 4 vCPUs (Intel Xeon)."]}}